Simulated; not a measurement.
{"defect": "La in place of Hf", "place": "2.6 Å from the electrode's outer plane at interface 1", "stack": "amorphous HfO₂ between Pt(111) electrodes", "series": ["La in place of the oxide's cation, in a stack of amorphous HfO₂ between Pt(111) electrodes, by its depth", "Impurities in place of the oxide's cation at interface 1, in a stack of amorphous HfO₂ between Pt(111) electrodes, by the element", "La in place of the oxide's cation at the interface, for amorphous HfO₂ between electrodes, by the electrode"], "model": "The clean cell has 213 atoms and an area of 101 Å², with sides of 10.0 and 10.0 Å. It repeats the electrode and the oxide with no vacuum, so it's a shorted capacitor with two interfaces, whose outer planes of metal are 19.1 Å apart. The electrode is 5 atomic planes of fcc Pt(111). It has r²SCAN's lattice. The oxide has its exact formula, with no further oxygen for the electrode. So thin a glass lies partly in layers along the electrodes. The learned potential PET-MAD melted the oxide and cooled it over 19 ps to its bulk's density, with springs that kept the electrode whole and the layers from mixing. r²SCAN took the lowest of 3 such stacks, tried 28 local disturbances on it (none of the last round lowered it by over 0.06 eV), and relaxed its atoms and period. It is one model, and a real interface has many structures. A barrier comes from a straight line through the oxide's inner potentials, extended towards the metal, though in a glass they can bend. ", "method": "Plane-wave PAW DFT, with waves that fade out about a cutoff of 510 eV and end at 561, a shifted 2×2×1 k-mesh and 0.2 eV of Gaussian smearing, extrapolated to none. The meta-GGA r²SCAN relaxed all the atoms. The screened hybrid HSE06, the meta-GGA LAK and the GGA PBEsol are single points on its structures. Each functional's last run had a search for lower electronic states, and a free spin unless a note says otherwise. A hybrid gives the oxide the widest gap of these, and is the least suited to the metal. The learned potential PET-MAD relaxed 14 starts at this site. r²SCAN relaxed 4 of the resulting forms. Before r²SCAN's lowest form was chosen, another learned potential relaxed 64 distortions of the best so far, and r²SCAN relaxed 3 of the new forms that it gave. The lattice is the clean stack's. Every formation energy includes r²SCAN's step to a 4×4×1 mesh, which is +0.01 eV. The oxide's band edges are its bulk's in the same functional, lined up by the potential at its inner atoms. A glass's lie in the tails of its bands. The cell is neutral, so any charge on the defect comes from the electrodes, whose Fermi level sets it. Every value is for this cell's 9.9 × 10¹³ defects per cm², with no correction to a lone defect. Inside the oxide that density favours smaller charges, lowers a positive defect's levels and raises a negative one's. No value has vibrations or temperature.", "known_errors": "That failed our check, as it did no better between like cases than predicting no change. Against 8 measured barriers for electrons, in stacks with oxidised interfaces, HSE06 was 0.80 eV off on average (25% of their size), mostly too low. That failed our check, as it did no better between like cases than predicting no change. A defect's shift of the barrier had the measured sign in 9 of 9 cases in HSE06, as a median over sites, though 7 of those medians were under 0.1 eV. No formation energy or size of a shift was checked. Where this model's barriers differ from a real gate's, a defect inside the oxide can take another charge there, and its energy differs by about its charge times that. In r²SCAN, doubling the cell's area (at one k-point) lowered the formation energies of charged defects inside the oxide by 0.07 to 0.21 eV in HfO₂ (four cases, averaging 3.5% of their mean size) and by 0.4 to 0.5 eV in SiO₂ (three, 23%). It moved two in amorphous Al₂O₃ by −0.1 and +0.7 eV, the second of which had rebuilt the small cell's glass, and two at an interface by up to 0.06 eV. A harder search, from other random starts, agreed within 0.02 eV in 22 of 23 sampled cases, and lowered one O vacancy in a glass by 1.4 eV (23%). Both used only PET-MAD. Further starts from another learned potential lowered 5 of 50 cases by over 0.1 eV, by a median of 0.4 eV (19%) and up to 4.8, and the method says whether this case had those. No search annealed, so a lower form can still be missed, above all in a glass.", "notes": ["In r²SCAN O76 has left its site, 2.2 Å from the electrode's outer plane at interface 1, for a place 2.8 Å away and 1.7 Å from the electrode's outer plane at interface 1. So the values are of the defect together with that rearrangement.", "In r²SCAN the bonding also changed over 5 Å from the defect (5 bonds), which is particular to this model, and the bands' shifts include that dipole. Atoms there moved by up to 0.7 Å, so in another cell the energy could differ by half an eV or more.", "The barrier's shift is this form's, and not the defect's in general. In r²SCAN another form, in which no atom has left its site, is 1.24 eV higher, and at this cell's density shifts it by +0.07 eV instead of −0.03.", "With a free spin HSE06 makes a false magnet of this electrode (0.46 μB on its average atom), so its values here have no spin.", "With a free spin LAK makes a false magnet of this electrode (0.43 μB on its average atom), so its values here have no spin."], "conventions": "A formation energy exchanges atoms with double hcp La and hcp Hf. A solid element has its r²SCAN structure and no spin, and a hybrid's energy for a metal is a doubtful zero. Edges and peaks count from the Fermi level, and the near atoms' places from the defect, with z rising through the oxide from interface 1 to 2. The barrier runs from the Fermi level to the oxide's conduction edge. The bands' shift fades towards a far electrode because the two are shorted. The barrier's shift follows that of the bands back to the nearer interface, and a positive one raises the electrode's effective work function. A peak is one in the density of Kohn–Sham states on the oxide's atoms near the defect, between −5 and +2.8 eV, and isn't a charge transition level. An orbital of both spins that lay wholly on those atoms would count as two states.", "the_site_in_the_clean_stack_in_r²SCAN": [{"atom": "Hf154", "bonds_angstrom": ["O 2.04", "O 2.04", "O 2.07", "O 2.08", "O 2.13", "O 2.16"], "bader_charge": 2.65}], "electron_barrier_of_the_clean_interface_eV": {"HSE06": 3.23, "LAK": 2.77, "r²SCAN": 2.7, "PBEsol": 2.36}, "shift_of_that_barrier_eV": {"HSE06": -0.01, "LAK": -0.05, "r²SCAN": -0.03, "PBEsol": -0.02}, "agreement_of_the_functionals": {"formation_energy": "the same sign in all, with a spread of 1.11 eV, or 78% of its mean size", "shift_of_the_barrier": "within 0.02 eV of zero in some, with a spread of 0.04 eV"}, "relaxed_structure": {"r²SCAN": {"bonds_angstrom": {"La214": {"O86": 2.29, "O115": 2.35, "O128": 2.42, "O139": 2.51, "O113": 2.52, "O77": 2.6, "O76": 2.6, "Pt74": 3.06}}, "new_bonds_between_host_atoms_angstrom": {"Pt70–O76": 2.0, "O76–Hf79": 2.07, "O78–Hf200": 2.76, "Hf95–O158": 2.23, "Hf179–O192": 2.45, "Hf195–O199": 2.42}, "broken_bonds_angstrom": {"Pt65–O159": 2.82, "Pt69–Hf79": 3.98, "Pt70–Hf79": 3.6, "Pt74–O76": 3.19, "O76–Hf143": 4.9, "Hf79–O86": 3.56, "Hf95–O139": 3.79, "O101–Hf200": 3.05, "O150–Hf184": 3.1, "O158–Hf195": 4.1, "O173–Hf179": 2.91, "Hf185–O213": 3.01}, "largest_move_of_a_host_atom_angstrom": {"within 5 Å": 2.81, "beyond": 0.72}, "near_atoms_angstrom": {"La214": [0.0, 0.0, 0.0], "O86": [-0.89, -1.98, -0.72], "O115": [2.03, -0.92, -0.75], "O128": [0.73, 0.75, 2.18], "O139": [-0.42, 2.46, 0.26], "O113": [0.48, -1.96, 1.51], "O77": [-2.05, 0.72, 1.43], "O76": [-2.42, 0.36, -0.88], "Pt74": [-0.04, 1.01, -2.89], "Hf193": [-2.36, 2.36, -0.07], "Pt73": [-0.86, -1.83, -2.72], "Hf200": [1.64, -0.96, 2.85], "Hf143": [0.92, 2.81, 1.74], "Pt62": [1.92, -1.01, -2.76], "O174": [2.5, 2.47, 0.33], "Hf180": [-0.26, -3.54, 0.47], "Hf79": [-3.74, -0.3, 0.57]}}}, "other_minima_without_the_electronic_search": {"r²SCAN": [{"eV_higher": 0.68, "bonded_to": "six O and one Pt"}, {"eV_higher": 0.91, "bonded_to": "six O"}, {"eV_higher": 1.24, "bonded_to": "six O"}]}, "electrons": {"HSE06": {"oxide_edges_nearest_the_defect_in_the_clean_stack_eV": {"valence": -2.32, "conduction": 3.23}, "those_edges_as_the_layer_of_defects_shifts_them_eV": {"valence": -2.18, "conduction": 3.37}, "peaks_that_it_adds_in_that_gap": "none found", "bader_electrons_gained_by_the_electrode": -0.59, "bader_charges": {"La214": 2.15, "O86": -1.15, "O115": -1.16, "O128": -1.38, "O139": -1.34, "O113": -1.36, "O77": -1.37}, "their_changes_from_the_clean_stack": {"O86": 0.1, "O115": 0.06, "O128": -0.01, "O139": -0.01, "O113": 0.02, "O77": 0.04}, "shift_of_the_oxide's_bands_eV_by_distance_from_that_interface": {"5 Å": 0.16, "8 Å": 0.0, "10 Å": 0.04, "13 Å": 0.01, "15 Å": 0.03}}, "LAK": {"oxide_edges_nearest_the_defect_in_the_clean_stack_eV": {"valence": -1.81, "conduction": 2.77}, "those_edges_as_the_layer_of_defects_shifts_them_eV": {"valence": -1.71, "conduction": 2.87}, "peaks_that_it_adds_in_that_gap": "none found", "bader_electrons_gained_by_the_electrode": -0.58, "bader_charges": {"La214": 2.12, "O86": -1.17, "O115": -1.17, "O128": -1.38, "O139": -1.35, "O113": -1.36, "O77": -1.37}, "their_changes_from_the_clean_stack": {"O86": 0.11, "O115": 0.06, "O128": 0.0, "O139": -0.01, "O113": 0.02, "O77": 0.04}, "shift_of_the_oxide's_bands_eV_by_distance_from_that_interface": {"5 Å": 0.11, "8 Å": -0.02, "10 Å": 0.02, "13 Å": 0.0, "15 Å": 0.02}}, "r²SCAN": {"oxide_edges_nearest_the_defect_in_the_clean_stack_eV": {"valence": -1.74, "conduction": 2.71}, "those_edges_as_the_layer_of_defects_shifts_them_eV": {"valence": -1.63, "conduction": 2.82}, "peaks_that_it_adds_in_that_gap": "none found", "bader_electrons_gained_by_the_electrode": -0.57, "bader_charges": {"La214": 2.1, "O86": -1.13, "O115": -1.14, "O128": -1.36, "O139": -1.32, "O113": -1.33, "O77": -1.34}, "their_changes_from_the_clean_stack": {"O86": 0.11, "O115": 0.06, "O128": 0.0, "O139": 0.0, "O113": 0.02, "O77": 0.04}, "spin_on_the_near_atoms_muB": 0.0, "shift_of_the_oxide's_bands_eV_by_distance_from_that_interface": {"5 Å": 0.13, "8 Å": -0.01, "10 Å": 0.03, "13 Å": 0.0, "15 Å": 0.02}}, "PBEsol": {"oxide_edges_nearest_the_defect_in_the_clean_stack_eV": {"valence": -1.52, "conduction": 2.37}, "those_edges_as_the_layer_of_defects_shifts_them_eV": {"valence": -1.42, "conduction": 2.47}, "peaks_that_it_adds_in_that_gap": "none found", "bader_electrons_gained_by_the_electrode": -0.52, "bader_charges": {"La214": 2.02, "O86": -1.07, "O115": -1.08, "O128": -1.3, "O139": -1.26, "O113": -1.27, "O77": -1.29}, "their_changes_from_the_clean_stack": {"O86": 0.11, "O115": 0.06, "O128": 0.0, "O139": 0.0, "O113": 0.02, "O77": 0.04}, "spin_on_the_near_atoms_muB": 0.0, "shift_of_the_oxide's_bands_eV_by_distance_from_that_interface": {"5 Å": 0.11, "8 Å": 0.0, "10 Å": 0.03, "13 Å": 0.0, "15 Å": 0.02}}}, "run_times": ["search of the defect's forms with the learned potential PET-MAD (213 atoms): 179 s on 16 vCPUs (Intel Xeon).", "relaxation with r²SCAN, 9 runs (213 atoms): 173 to 1,542 s each on 16 vCPUs (AMD EPYC, Intel Xeon, Intel Xeon 6975P-C, Intel Xeon Platinum 8259CL, Intel Xeon Platinum 8488C).", "single point with r²SCAN, 4 runs (213 atoms): 204 to 1,536 s each on 32 vCPUs (AMD EPYC, AMD EPYC 9755, Intel Xeon).", "relaxations with a learned potential, and not DFT (213 atoms): 10 s on one shared H100.", "single point with HSE06, 2 runs (213 atoms): 77 to 437 s each on one H200.", "single point with HSE06 (213 atoms): 3,289 s on 32 vCPUs (Intel Xeon).", "single point with LAK (213 atoms): 2,250 s on 32 vCPUs (AMD EPYC).", "single point with LAK, 2 runs (213 atoms): 518 to 1,201 s each on 16 vCPUs (AMD EPYC, AMD EPYC 9755).", "single point with PBEsol, 2 runs (213 atoms): 351 to 717 s each on 32 vCPUs (AMD EPYC)."]}